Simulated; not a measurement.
{"formula": "Ca3BN3", "space_group": "P4/mmm", "property": "point defect", "of": {"defect": "C on N's site", "site": ["N", "2g", 0, 0, 0.334]}, "method": {"name": "HSE06 supercell at one k-point, with the atoms held where r²SCAN left them after a search in PBEsol, and corrected for its size", "program": "VASP 6.6.1, with our DFT code for the band gap and the permittivities, and pydefect 0.10.1 for the correction", "known_error": "Only two deep acceptors' levels were checked, which were 0.06 and 0.13 eV deeper than measured."}, "notes": ["Only the nearest neighbours are listed, so longer bonds may be left out.", "A shallow level's depth isn't the hybrid's own, since the model takes its mass and permittivity from the study in r²SCAN."], "caution": "Some of these results are doubtful; see the notes after them.", "values": {"host_band_gap_eV": 1.33, "stable_charges": [0, -1], "transition_levels": [{"charges": "0/-1", "above_valence_band_eV": 0.05, "below_conduction_band_eV": 1.28, "kind": "shallow acceptor"}]}, "structure": {"cell": {"a": 3.548, "c": 8.108}, "sites": [["Ca", "1a", 0, 0, 0], ["Ca", "2h", 0.5, 0.5, 0.2771], ["B", "1b", 0, 0, 0.5], ["N", "1c", 0.5, 0.5, 0], ["N", "2g", 0, 0, 0.334]], "relaxed_in": "r²SCAN", "starting_structure": "a measured one from the Crystallography Open Database"}, "ground_state": {"method": "r²SCAN", "program": "our DFT code", "energy_above_hull_meV_per_atom": 0, "magnetic_order": "none"}, "notes_on_the_results": {"notes": ["Charges from +1 to −1 were calculated, in a supercell of 56 atoms whose images lie 10.0 Å apart. There, at one mean-value k-point, away from Γ, VASP relaxed eight defect structures with PBEsol, and then, with r²SCAN, the best at each charge that the defect held. A relaxation stops, often at its first step in the second functional, once it is predicted to gain under 4 meV more in the first or 8 meV in the second, and that gain is counted. One that runs out of steps may have up to 50 meV left. The size correction (after Kumagai and Oba) uses a static permittivity of 14.7 to 16.2 by axis. Of two sites it is on the one that is lowest at a charge of −1, by 1.48 eV in PBEsol. Its other charges were started only there, and on another site its levels may differ.", "VASP then ran HSE06 on two of the defect's structures and on the perfect cell, with the atoms held. Those are the states that were stable in r²SCAN or might become so, and the hybrid hasn't tested any other charge. The valence-band top is the perfect cell's highest level, moved by r²SCAN's step from its k-point to the true top, and the gap of 1.3 eV is HSE06's by our DFT code.", "As the Fermi level rises through the gap, the defect's charge goes from 0 to −1. (0/−1) is shallow: no deeper state of its hole was found, and a hydrogen-like model with a calculated band mass of 0.88 free-electron masses binds it by roughly 0.049 eV. No positive state was found to be stable in the gap.", "Counting from the valence-band top, the study from r²SCAN's energies, in the same gap, has (0/−1) shallow, about 0.049 eV from the valence-band top by a hydrogen-like model.", "At a charge of −1, it has 1 B at 1.42 Å, where N had 1 B at 1.35 Å.", "In HSE06 some of the charge is in a band at a charge of 0, so that state is left out.", "These further numbers aren't settled. A state at a charge of 0 isn't counted, since some of the charge is in a band. If it is counted, then by HSE06's own states, at 0 and −1, (0/−1) lies 0.15 eV above the valence-band top. The energy of so spread a hole depends on the cell. At its one k-point, the perfect crystal's highest filled level lies 0.15 eV below the valence-band top, and the hole gains up to 0.16 eV by exchange with itself.", "The remaining notes are on the crystal's structure and ground state.", "At its size, the gap in r²SCAN is typically 20 to 40% too narrow, by our tests, and can be under half the real one."]}, "run_times": {"this_property": ["Our DFT code, r²SCAN single point (7 atoms, 100 k-points): 6 s on 4 vCPUs (AMD EPYC).", "Our DFT code, HSE06 single point (7 atoms, 144 k-points): 15 s on 16 vCPUs (AMD EPYC).", "Our DFT code, r²SCAN single point with band energies (7 atoms, 216 k-points, bands at 4 k-points): 6 s on 4 vCPUs (AMD EPYC).", "Our DFT code, r²SCAN DFPT Γ-point phonons, permittivity and Born charges with their ground state (7 atoms, 216 k-points, further k-points of its own for the field's response): 26 s on 16 vCPUs (AMD EPYC).", "pydefect, finite-size charge corrections, 8 runs: 2 to 3 s each on 4 vCPUs (AMD EPYC), summing to 23 s.", "Its runs, timed or not, include those on the perfect crystal, and the semilocal search for the defect's structures."]}}